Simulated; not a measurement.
{"formula": "Hf6CrSb2", "space_group": "P-62m", "property": "magnetic ground state among collinear orders", "method": {"name": "r²SCAN", "program": "dft", "known_error": "On metals of V to Ni other than oxides and halides in our tests, it told rightly whether a magnet has a net moment or is an antiferromagnet in 82 of 96, made strong magnets' net moments 14% too large on average, and gave moments to 13 of 22 that have no magnetic order. Its competing phases and elements may have used any of our builds. Put on one zero, their energies agreed within 0.13 meV per atom in nine of ten, but about one magnetic run in fifty ended in another state."}, "notes": ["The moments are spins alone, and a site's is that within a sphere whose radius is about 0.4 of its atom's shortest bond.", "The values with spin–orbit coupling rest on a further run, with no atom moved and the spins started along c. All the others leave it out.", "The polarisation is averaged over about 0.1 eV.", "Moments that are too large can reverse the polarisation's sign, as they do in iron.", "r²SCAN puts the magnetic metals Cr, Fe and Co too low in energy beside many of their compounds, so one that has been made can seem unstable, most of all where that element is among its competing phases.", "In our tests r²SCAN made most magnetic metals' net moments too large, a few by over half. A weak moment can be several times too large, and even a large one may not be real."], "caution": "Some of these results are doubtful; see the notes after them.", "values": {"magnetic_order": "ferromagnetic", "kind_of_order_is_decided_in_this_method": true, "net_moment_μB_per_formula_unit": 2.53, "magnetisation_T": 0.16, "site_moments_μB": {"Cr": 2.36}, "spin_polarisation_at_fermi_level_percent": 21, "with_spin_orbit": {"sizes_of_spin_moments_μB": {"Cr": 2.31}, "net_spin_moment_μB_per_formula_unit": 2.58}, "without_it_on_the_same_k_points": {"sizes_of_spin_moments_μB": {"Cr": 2.33}, "net_spin_moment_μB_per_formula_unit": 2.61}, "list_of_orders": [{"order": "parallel spins", "energy_meV_per_magnetic_atom": 0}, {"order": "spins opposed in none of the Cr–Cr pairs at 3.71 Å and 2/3 at 7.68 Å", "energy_meV_per_magnetic_atom": 6.0}, {"order": "spins opposed in half of the Cr–Cr pairs at 3.71 Å and 2/3 at 7.68 Å", "energy_meV_per_magnetic_atom": 33}, {"order": "spins opposed in half of the Cr–Cr pairs at 3.71 Å and none at 7.68 Å", "energy_meV_per_magnetic_atom": 51}, {"order": "spins opposed in all of the Cr–Cr pairs at 3.71 Å and none at 7.68 Å", "energy_meV_per_magnetic_atom": 104}]}, "structure": {"cell": {"a": 7.677, "c": 3.71}, "sites": [["Hf", "3f", 0.3953, 0, 0], ["Hf", "3g", 0.757, 0, 0.5], ["Cr", "1a", 0, 0, 0], ["Sb", "2d", "1/3", "2/3", 0.5]], "relaxed_in": "r²SCAN", "starting_structure": "a calculated one from the Open Quantum Materials Database"}, "ground_state": {"method": "r²SCAN", "program": "dft", "energy_above_hull_meV_per_atom": 24}, "notes_on_the_results": {"notes": ["By their coarse meshes of k-points, the list's energies can be several meV off.", "This is the lowest state found from seven collinear starts. The list's distances and energies, per Cr, are from rougher runs with fewer k-points, on the structure relaxed from parallel spins. With the two compared states relaxed and with the full k-points, the best other state lies 4.7 meV per Cr higher. The list leaves out further states, from +107 up."]}}